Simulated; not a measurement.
{"formula": "SrZnOTe", "space_group": "Pnma", "property": "effective masses", "method": {"name": "r²SCAN without spin–orbit coupling or phonons, as the bare bands' conductivity masses, averaged over each edge's carriers at 300 K", "program": "The DFT code and BoltzTraP2 26.3.1", "known_error": "In our tests against HSE06 with spin–orbit coupling, r²SCAN's mean masses were 8% off for the electrons of 12 semiconductors and 13% off for the holes of nine, which were mostly too light."}, "notes": ["A carrier's mass is the harmonic mean over directions.", "The distance to the next band is the least at one k-point, among the states within 0.1 eV of the edge.", "Spin–orbit coupling on its heavy atoms can change the masses markedly.", "The remaining notes are on the crystal's structure and ground state.", "The gap of an oxide of Zn, Cd, In or tetravalent Sn in r²SCAN is often half the real one.", "With spin–orbit coupling a gap in r²SCAN is usually too narrow, so it needn't be nearer the real one than the gap without."], "caution": "The crystal's structure or ground state is in some doubt; see the notes after the results.", "structure": {"cell": {"a": 6.432, "b": 4.286, "c": 13.772}, "sites": [["Sr", "4c", 0.2323, 0.25, 0.1108], ["Zn", "4c", 0.1388, 0.25, 0.802], ["O", "4c", 0.3312, 0.25, 0.6924], ["Te", "4c", 0.2353, 0.25, 0.4075]], "relaxed_in": "r²SCAN", "starting_structure": "a calculated one from the Open Quantum Materials Database"}, "values": {"electron_mass_mₑ": 0.23, "electron_masses_by_direction_mₑ": {"along b": 0.19, "along c": 0.23, "along a": 0.31}, "electron_density_of_states_mass_mₑ": 0.23, "effective_density_of_conduction_states_at_300_K_per_cm3": 2.8e+18, "conduction_bottom_at": "Γ", "distance_to_the_next_conduction_band_eV": 0.69, "hole_mass_mₑ": 0.45, "hole_masses_by_direction_mₑ": {"along b": 0.18, "along c": 1.6, "along a": 2.0}, "hole_density_of_states_mass_mₑ": 0.77, "effective_density_of_valence_states_at_300_K_per_cm3": 1.7e+19, "valence_top_at": "Γ", "distance_to_the_next_valence_band_eV": 0.07}, "ground_state": {"method": "r²SCAN", "program": "dft", "energy_above_hull_meV_per_atom": 47, "magnetic_order": "none"}, "notes_on_the_results": {"notes": ["The remaining notes are on the crystal's structure and ground state.", "Another structure of this formula, one from OQMD in space group P6_3mc, lies 34 meV per atom below the crystal."]}, "run_times": {"this_property": ["r²SCAN single point with band energies, 6 runs (16 atoms, 24 k-points): from 11 s (bands at 36 k-points) to 33 s (bands at 249 k-points) on 16 vCPUs (AMD EPYC), summing to 2.5 min.", "BoltzTraP2, band interpolation and Boltzmann transport (16 atoms, 6 bands, 548 irreducible k-points): 16 s on 4 vCPUs (AMD EPYC).", "Together these used 41 vCPU-minutes."]}}